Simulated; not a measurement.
{"material": "amorphous SiO₂/largely crystalline HfO₂ with an oxide layer of 75% P and 25% Al", "family": "dipole layers between amorphous silica and largely crystalline hafnia", "design": {"dopant": "P", "codopant": "Al", "share": 25}, "added_cations_1e14_per_cm2": {"Al": 1.81, "P": 5.44}, "method": "Learned potentials made this structure. NEP89 quenched the two films, and PET-MAD relaxed them, and then, with every mass set to 25 u, melted the middle of the stack at 5000 K, held it at 3200 K for 4.5 ps, cooled it to 1400 K in 9 ps and then to 100 K, and relaxed it. r²SCAN at 500 eV (PAW, Γ point, dipole correction) then relaxed it for up to 12 steps, towards 0.12 eV/Å. Atoms tagged 0 stayed where the potentials put them, and those tagged 2 moved as one body. The undoped stacks' and crystalline oxides' values were calculated beforehand in the DFT code, with the same PAW files. A threshold shift is the vacuum step of a blank, which is the same stack with a layer of HfO₂, less this stack's. In trials with P alone, no chain of bonds joined the silica to the hafnia in 3 of 16 cells. The shift of such a cell is that of two separate faces with the oxide between them, and not of a bonded gate stack.", "check_against_measurements": "This method missed its check: for six elements, differences between mean shifts were 0.32 V off, where 0.25 was allowed and predicting no change gives 0.44. That supports a large change's direction, and not its size. The other quantities are unchecked. Measured with Al alone, in other stacks: +40 mV for each 10¹⁴/cm² (Suarez-Segovia et al., IEEE Electron Device Letters), and +0.12 V for 0.56 nm of its oxide (Zheng et al., IEEE Transactions on Electron Devices, 2022). No measured shift was compared for P.", "limits": "There is no silicon channel, gate metal or fixed charge, and the layer was put at the interface by hand. The potentials have no explicit long-range electrostatics. PET-MAD's energies favour large dipoles more than r²SCAN's do, so it probably exaggerates differences between layers. The slab's free faces can set its gap. The melt's height is fixed by an assumed volume for each oxide, which the added thickness mostly repeats.", "note": "This is one small glass. Its step scatters from glass to glass by 0.6 to 1.2 V, depending on the layer, so only the mean of many is a prediction. A state's shares are as the DFT code divides it among the atoms, and another division would give other shares.", "zero_of_the_shifts": "The blank only adds HfO₂ to HfO₂, which should shift nothing, yet its vacuum step lies 0.26 ± 0.05 V from that of the stack with no layer, for an unknown cause. So the zero of these shifts is unsure by about that much, and those from the blank were mostly more negative than the measured ones.", "threshold_shift_of_all_cells_V": {"mean": -0.291, "standard_error": 0.093, "cells": 126, "mean_from_the_stack_with_no_layer": -0.027}, "r2SCAN": {"vacuum_step_hafnia_less_silica_eV": -2.273, "slab_gap_eV": 3.759, "highest_filled_state_shares": {"Si": 0.01, "O": 0.94, "Hf": 0.02, "Al": 0.01, "P": 0.01}, "lowest_empty_state_shares": {"Si": 0.0, "O": 0.4, "Hf": 0.6, "Al": 0.0, "P": 0.0}, "threshold_shift_V": 0.489, "largest_force_left_eV_per_angstrom": 0.045, "dopants": {"Al": {"effective_coordination_number": 3.93, "oxygen_bond_angstrom": 1.751, "share_of_its_oxygens_on_Si": 0.25, "share_of_its_oxygens_on_Hf": 0.38}, "P": {"effective_coordination_number": 3.9, "oxygen_bond_angstrom": 1.539, "share_of_its_oxygens_on_Si": 0.17, "share_of_its_oxygens_on_Hf": 0.61}}, "Si_O_Si_bridges": 45, "oxygens_on_one_Si": 6, "O_O_bonds": 0}, "structure_from_the_learned_potentials": {"cell_angstrom": [10.5, 10.5, 30.0], "elements": "Si Si Si O O Si O Si O O O O O Si O Si O Si O O O Si O O Si O O O O O Si Si Si O Si Si O Si O O O O Si O Si O O O O O Si Si O O O Si Si O O O Si O O Si O O O O O O O O O O Hf O Hf Hf Hf O O Hf O O O O O O Hf Hf O Hf Hf O O Hf Hf O O Hf Hf Hf O O O Hf O Hf O Hf Hf O O O O O Hf O O Hf O O O O O O O O O O Hf O O O O O Hf O O Hf O O O Hf O O O Al O O O O O P P O O O O O O P P O O P O Al O P", "tags": "01111111100001010101110111110010001100111110011111000000000100001001011121112222112112211221212212122121211122121112112211112121121122212122222111111111111111111111111111", "positions_angstrom": [[6.223, 4.49, 6.59], [5.335, 4.563, 9.257], [9.113, 2.075, 10.798], [3.386, 2.835, 12.26], [6.68, 9.992, 13.137], [2.584, 5.492, 9.637], [1.146, 4.896, 9.199], [9.362, 7.272, 11.692], [9.44, 6.3, 15.616], [4.187, 0.811, 5.939], [7.568, 8.087, 6.041], [6.368, 3.982, 8.118], [7.666, 4.291, 5.842], [5.391, 6.001, 14.073], [9.73, 7.758, 7.522], [4.122, 1.422, 12.008], [4.166, 2.169, 8.134], [6.882, 0.824, 12.193], [9.373, 4.705, 7.777], [0.944, 10.22, 13.149], [3.448, 0.262, 12.873], [2.376, 9.594, 12.627], [4.89, 8.663, 6.395], [2.692, 8.216, 13.288], [6.891, 8.449, 12.646], [6.038, 5.833, 9.927], [8.378, 6.804, 10.446], [6.946, 0.052, 10.772], [3.679, 10.112, 8.233], [10.27, 10.38, 7.25], [7.515, 0.208, 9.288], [9.988, 9.17, 8.264], [6.169, 7.696, 6.85], [6.127, 0.39, 8.415], [6.825, 7.212, 9.955], [4.154, 4.181, 11.781], [9.416, 6.224, 5.493], [9.2, 7.764, 5.988], [9.768, 3.446, 10.224], [3.845, 5.008, 8.695], [5.06, 4.983, 12.842], [0.261, 7.686, 11.022], [1.524, 8.269, 10.167], [8.571, 9.499, 8.941], [10.389, 3.931, 8.789], [6.244, 8.114, 11.168], [8.505, 1.494, 9.397], [7.98, 2.046, 11.971], [2.47, 7.101, 9.599], [4.081, 6.408, 14.828], [9.216, 4.729, 6.146], [3.746, 9.859, 6.613], [6.428, 7.874, 8.474], [5.076, 3.48, 5.984], [2.205, 9.547, 6.072], [0.645, 10.102, 5.917], [0.906, 2.618, 6.247], [0.977, 9.071, 8.884], [0.717, 1.18, 5.445], [5.101, 3.623, 10.546], [3.995, 2.358, 6.513], [5.842, 6.102, 6.552], [2.51, 2.918, 6.121], [4.596, 0.791, 8.896], [4.259, 0.942, 10.451], [0.59, 2.769, 7.867], [10.373, 3.712, 5.57], [2.293, 9.367, 11.03], [10.183, 8.895, 5.222], [6.325, 7.269, 13.614], [5.602, 1.691, 12.573], [2.993, 5.125, 11.161], [9.757, 4.649, 22.956], [7.38, 4.43, 17.312], [7.845, 4.726, 19.247], [9.903, 0.501, 19.094], [1.008, 0.514, 23.249], [6.257, 8.422, 24.346], [2.753, 3.176, 24.348], [6.257, 9.896, 22.957], [7.938, 5.926, 21.011], [9.7, 1.653, 20.617], [6.256, 1.924, 22.764], [0.702, 3.052, 20.486], [4.507, 6.407, 20.895], [4.505, 1.879, 24.721], [1.007, 1.884, 24.721], [4.529, 1.112, 21.013], [6.408, 1.855, 20.364], [9.756, 3.178, 24.349], [2.758, 9.899, 22.963], [9.816, 7.237, 20.437], [6.254, 3.174, 24.348], [2.853, 8.882, 19.117], [1.007, 7.132, 24.722], [9.76, 8.427, 24.35], [3.695, 9.524, 17.187], [2.757, 1.926, 22.763], [6.584, 1.375, 18.555], [4.506, 0.512, 23.248], [4.504, 5.761, 23.242], [9.419, 8.212, 16.537], [6.26, 7.172, 22.759], [2.646, 6.014, 18.943], [8.002, 1.879, 24.72], [0.912, 9.81, 19.352], [9.779, 5.492, 19.137], [2.73, 1.993, 20.694], [8.008, 7.129, 24.715], [1.006, 5.766, 23.246], [6.588, 7.512, 20.791], [1.003, 4.326, 24.775], [2.174, 1.034, 18.934], [3.016, 3.947, 20.375], [5.999, 3.904, 19.983], [4.505, 4.32, 24.77], [1.15, 4.591, 19.381], [5.966, 8.764, 19.294], [9.763, 1.928, 22.765], [2.757, 8.425, 24.348], [1.1, 0.605, 21.144], [6.316, 5.116, 15.157], [2.593, 8.515, 16.045], [7.922, 0.765, 21.182], [8.005, 4.322, 24.771], [8.281, 8.434, 20.718], [9.759, 9.899, 22.962], [10.297, 8.222, 18.51], [1.063, 5.961, 21.026], [6.256, 4.646, 22.956], [2.657, 7.317, 20.494], [8.377, 3.038, 20.017], [4.508, 7.127, 24.715], [2.755, 7.176, 22.762], [9.767, 7.178, 22.762], [3.918, 2.638, 18.46], [8.005, 5.761, 23.244], [0.907, 8.461, 20.85], [2.754, 4.648, 22.96], [8.006, 0.511, 23.248], [4.509, 9.569, 24.773], [8.005, 9.571, 24.774], [1.009, 9.574, 24.778], [4.408, 4.829, 19.196], [1.628, 3.245, 17.782], [5.001, 7.806, 17.227], [2.802, 1.12, 16.637], [6.347, 1.257, 16.82], [7.876, 1.158, 15.877], [5.841, 2.834, 16.134], [1.293, 6.101, 14.574], [9.255, 0.494, 13.897], [0.012, 8.188, 14.715], [6.098, 4.289, 16.445], [0.097, 1.01, 13.126], [10.222, 1.104, 11.566], [4.919, 4.87, 17.245], [9.977, 10.248, 16.305], [5.259, 10.449, 16.574], [6.304, 6.406, 18.963], [8.511, 8.408, 12.443], [10.388, 6.677, 14.442], [2.642, 2.072, 17.785], [8.086, 9.213, 15.306], [7.597, 7.879, 17.503], [8.796, 0.072, 15.366], [0.599, 2.246, 13.696], [2.633, 7.322, 14.753], [9.787, 6.311, 13.018], [6.212, 7.796, 18.101]]}, "structure_after_r2SCAN": {"cell_angstrom": [10.5, 10.5, 30.0], "elements": "Si Si Si O O Si O Si O O O O O Si O Si O Si O O O Si O O Si O O O O O Si Si Si O Si Si O Si O O O O Si O Si O O O O O Si Si O O O Si Si O O O Si O O Si O O O O O O O O O O Hf O Hf Hf Hf O O Hf O O O O O O Hf Hf O Hf Hf O O Hf Hf O O Hf Hf Hf O O O Hf O Hf O Hf Hf O O O O O Hf O O Hf O O O O O O O O O O Hf O O O O O Hf O O Hf O O O Hf O O O Al O O O O O P P O O O O O O P P O O P O Al O P", "tags": "01111111100001010101110111110010001100111110011111000000000100001001011121112222112112211221212212122121211122121112112211112121121122212122222111111111111111111111111111", "positions_angstrom": [[6.223, 4.49, 6.59], [5.313, 4.548, 9.226], [9.165, 2.034, 10.774], [3.442, 2.77, 12.282], [6.78, 9.931, 13.109], [2.578, 5.471, 9.6], [1.125, 4.921, 9.174], [9.386, 7.171, 11.57], [9.546, 6.027, 15.376], [4.187, 0.811, 5.939], [7.568, 8.087, 6.041], [6.368, 3.982, 8.118], [7.666, 4.291, 5.842], [5.418, 5.911, 13.924], [9.73, 7.758, 7.522], [4.196, 1.367, 12.021], [4.166, 2.169, 8.134], [6.946, 0.772, 12.174], [9.373, 4.705, 7.777], [1.048, 10.151, 13.078], [3.56, 0.163, 12.859], [2.474, 9.525, 12.543], [4.89, 8.663, 6.395], [2.77, 8.105, 13.126], [6.942, 8.383, 12.614], [5.998, 5.816, 9.918], [8.387, 6.756, 10.336], [6.966, 0.023, 10.752], [3.679, 10.112, 8.233], [10.27, 10.38, 7.25], [7.518, 0.209, 9.267], [9.988, 9.17, 8.264], [6.169, 7.696, 6.85], [6.127, 0.39, 8.415], [6.819, 7.175, 9.918], [4.141, 4.111, 11.704], [9.416, 6.224, 5.493], [9.2, 7.764, 5.988], [9.792, 3.427, 10.226], [3.831, 4.99, 8.654], [5.12, 4.959, 12.655], [0.29, 7.665, 10.98], [1.557, 8.251, 10.128], [8.571, 9.499, 8.941], [10.389, 3.931, 8.789], [6.278, 8.076, 11.149], [8.513, 1.491, 9.381], [8.063, 1.975, 11.973], [2.506, 7.081, 9.583], [4.082, 6.219, 14.679], [9.216, 4.729, 6.146], [3.746, 9.859, 6.613], [6.428, 7.874, 8.474], [5.076, 3.48, 5.984], [2.205, 9.547, 6.072], [0.645, 10.102, 5.917], [0.906, 2.618, 6.247], [0.977, 9.071, 8.884], [0.717, 1.18, 5.445], [5.074, 3.558, 10.471], [3.995, 2.358, 6.513], [5.842, 6.102, 6.552], [2.51, 2.918, 6.121], [4.596, 0.791, 8.896], [4.295, 0.919, 10.458], [0.59, 2.769, 7.867], [10.373, 3.712, 5.57], [2.357, 9.363, 10.949], [10.183, 8.895, 5.222], [6.341, 7.221, 13.586], [5.676, 1.644, 12.58], [2.952, 5.032, 11.115], [9.755, 4.54, 22.56], [7.396, 4.149, 17.01], [7.852, 4.544, 18.909], [9.835, 0.247, 18.768], [1.006, 0.405, 22.853], [6.255, 8.313, 23.95], [2.751, 3.067, 23.952], [6.255, 9.787, 22.56], [7.926, 5.786, 20.638], [9.697, 1.477, 20.231], [6.254, 1.815, 22.367], [0.685, 2.88, 19.995], [4.506, 6.258, 20.551], [4.503, 1.77, 24.325], [1.004, 1.775, 24.325], [4.509, 0.925, 20.662], [6.385, 1.708, 20.02], [9.754, 3.069, 23.952], [2.756, 9.79, 22.566], [9.82, 7.082, 20.062], [6.251, 3.065, 23.952], [2.915, 8.751, 18.785], [1.005, 7.023, 24.326], [9.758, 8.318, 23.954], [3.823, 9.342, 16.873], [2.755, 1.817, 22.366], [6.511, 1.195, 18.226], [4.504, 0.403, 22.852], [4.502, 5.652, 22.845], [9.472, 7.96, 16.238], [6.258, 7.063, 22.363], [2.673, 5.87, 18.564], [8.0, 1.77, 24.323], [0.909, 9.646, 18.931], [9.768, 5.323, 18.771], [2.726, 1.842, 20.267], [8.005, 7.02, 24.319], [1.004, 5.656, 22.849], [6.583, 7.358, 20.39], [1.0, 4.217, 24.378], [2.095, 0.879, 18.494], [2.973, 3.824, 20.038], [5.99, 3.752, 19.683], [4.503, 4.211, 24.373], [1.155, 4.453, 18.959], [6.003, 8.562, 18.823], [9.76, 1.819, 22.368], [2.755, 8.316, 23.952], [1.111, 0.464, 20.74], [6.364, 4.95, 14.918], [2.596, 8.349, 15.841], [7.911, 0.613, 20.806], [8.003, 4.213, 24.374], [8.276, 8.271, 20.304], [9.757, 9.79, 22.565], [10.329, 8.001, 18.154], [1.06, 5.816, 20.63], [6.254, 4.537, 22.56], [2.663, 7.174, 20.108], [8.362, 2.853, 19.647], [4.506, 7.018, 24.318], [2.753, 7.067, 22.365], [9.765, 7.069, 22.366], [3.918, 2.395, 18.284], [8.003, 5.652, 22.847], [0.909, 8.319, 20.449], [2.751, 4.539, 22.563], [8.004, 0.402, 22.852], [4.507, 9.46, 24.377], [8.003, 9.462, 24.378], [1.007, 9.465, 24.382], [4.405, 4.649, 18.866], [1.764, 3.131, 17.361], [5.038, 7.557, 16.801], [3.008, 0.998, 16.277], [6.435, 1.037, 16.491], [8.107, 1.028, 15.845], [5.924, 2.58, 15.73], [1.374, 5.886, 14.298], [9.378, 0.41, 13.803], [0.053, 7.943, 14.434], [6.13, 4.023, 16.125], [0.209, 0.941, 13.031], [10.304, 1.047, 11.488], [4.921, 4.531, 16.926], [10.194, 10.018, 16.11], [5.408, 10.193, 16.193], [6.258, 6.18, 18.593], [8.555, 8.259, 12.414], [10.457, 6.424, 14.184], [2.709, 1.907, 17.421], [8.192, 9.131, 15.177], [7.637, 7.507, 17.118], [8.986, -0.054, 15.264], [0.711, 2.171, 13.612], [2.658, 7.153, 14.543], [9.819, 6.077, 12.784], [6.238, 7.534, 17.682]]}, "run_times": ["melt and quench of 2 cells with the learned potential PET-MAD, 64 runs (170 atoms): 2,314 to 6,516 s each on 4 vCPUs (AMD EPYC, Intel Xeon).", "r²SCAN relaxation, 128 runs (170 atoms): 113 to 1,440 s each on 16 vCPUs (AMD EPYC, Intel Xeon).", "HSE06 single point, 3 runs (170 atoms): 576 to 967 s each on 16 vCPUs (AMD EPYC, Intel Xeon)."]}